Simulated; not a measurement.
{"formula": "K3Hg2SbO6", "space_group": "C2/m", "property": "refractive index and optical absorption", "method": {"name": "r²SCAN by independent particles, moved to HSE06's gap, without excitons, local fields, phonons or spin–orbit coupling", "program": "dft", "known_error": "In our tests on 54 crystals with direct gaps over 1.2 eV, it missed the refractive index measured below the gap by 3% on average, while Abbe numbers were about a quarter too high, and absorption near the edge was often only half the measured."}, "notes": ["If p, d or f levels of Hg and Sb form a band edge, spin–orbit coupling mixes them, which can brighten a weak or forbidden transition, though not one that parity forbids, and can shrink the spread between polarisations.", "The onsets share the error of HSE06's gap. In our tests on 31 oxides and halides of Zn, Cd, Ga, In, Ge, Sn or Sb, HSE06's gap was nearly always narrower than the measured one, by 0.55 eV on average.", "Coordinates of k are in the reciprocal axes of the conventional cell.", "The remaining notes are on the crystal's structure and ground state.", "The gap in r²SCAN is typically 20 to 30% too narrow, by our tests."], "structure": {"cell": {"a": 5.783, "b": 11.065, "c": 6.105, "beta": 102.52}, "sites": [["K", "2a", 0, 0, 0], ["K", "4g", 0, 0.3218, 0], ["Hg", "4h", 0, 0.1497, 0.5], ["Sb", "2d", 0, 0.5, 0.5], ["O", "4i", 0.3252, 0, 0.7378], ["O", "8j", 0.2248, 0.3665, 0.6691]], "relaxed_in": "r²SCAN", "starting_structure": "a guess, made by putting other elements into a known structure and scaling its cell"}, "values": {"refractive_index_at_long_wavelengths": 1.95, "electronic_permittivity": 3.82, "refractive_index_at_589_nm": 2.01, "refractive_index_at_589_nm_by_polarisation": {"at 31° from c": 1.9, "along b": 1.97, "at 19° from a": 2.16}, "birefringence_at_long_wavelengths": 0.227, "birefringence_at_589_nm": 0.256, "abbe_number": 21, "onset_of_direct_absorption_at_1_per_μm_eV": 3.13, "onset_above_band_gap_eV": 0.39, "onset_of_direct_absorption_at_10_per_μm_eV": 4.51, "direct_absorption_at_589_nm_per_μm": 0, "efficiency_of_an_ideal_solar_cell_0.5_μm_thick_by_direct_absorption_percent": 2.5}, "ground_state": {"method": "r²SCAN", "program": "dft", "energy_above_hull_meV_per_atom": 11, "magnetic_order": "none"}, "notes_on_the_results": {"notes": ["Every transition is moved up by 0.91 eV, which makes the least direct gap 3.10 eV, as in HSE06. The band gap in HSE06 is 2.74 eV, and without phonons nothing is absorbed between the two.", "The transition across r²SCAN's least direct gap, at a point near k = (0, 0.13, 0), is weak: its Kane energy 2|p|²/m is 0.13 eV, as a mean over polarisations. The first transition at that point whose mean Kane energy is 1 eV or more lies 1.47 eV higher.", "Some polarisation reaches 1 per μm at 3.10 eV, and at 3.72 eV all of them do, a spread of 0.62 eV. The first polarisation lies along b and the last at 4° from c, 90° apart.", "Up to 10 eV, the mean ε₂, smoothed by 0.1 eV, has peaks of 4.0 at 7.4 eV and 3.8 at 9.6 eV.", "Sunlight (AM1.5G) offers 3.6 mA/cm² above the band gap of 2.74 eV, of which a film 500 nm thick on a mirror, with no reflection at its front, absorbs 1.1 by direct transitions. With only the radiative loss of a perfect absorber with that gap, a film's efficiency would be 2.5%. With so indirect a gap a real film also absorbs with a phonon's help, as silicon does, and could be far more efficient."]}, "run_times": {"this_property": ["HSE06 single point with band energies (12 atoms, 45 k-points, bands at 8 k-points): 23 s on 16 vCPUs (Intel Xeon).", "r²SCAN single point with independent-particle optics (12 atoms, 96 k-points, 48-point k-mesh for the optics, 99 bands, k·p interpolation between the k-points): 44 s on 4 vCPUs (Intel Xeon).", "r²SCAN single point with independent-particle optics (12 atoms, 96 k-points, 1 k-point for the optics, 19 empty bands): 19 s on 4 vCPUs (Intel Xeon).", "Together these used 10 vCPU-minutes."]}}